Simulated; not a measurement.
{"formula": "Bi4MgO8", "space_group": "P-1", "property": "lattice thermal conductivity", "of": {"temperature_K": 300}, "method": {"name": "harmonic phonons by finite displacements in r²SCAN", "program": "Our DFT code for the forces and phonopy 4.13 for the interpolation, with our own scripts for the force constants and sums", "known_error": "In our tests of r²SCAN, 11 of 136 crystals with a measured structure had an imaginary mode, and in 7 crystals whose lowest mode was at 20i to 73i cm⁻¹, VASP's lay within 9 cm⁻¹ of it."}, "notes": ["Wavevectors q are in the reciprocal axes of the conventional cell.", "The vibrations are calculated without spin–orbit coupling, which can shift them with such heavy atoms."], "caution": "The crystal's structure or ground state is in some doubt; see the notes after the results.", "values": {"conductivity_W_per_m_K": null}, "structure": {"cell": {"a": 6.262, "b": 6.27, "c": 6.454, "alpha": 110.5, "beta": 111.82, "gamma": 104.56}, "sites": [["Bi", "1a", 0, 0, 0], ["Bi", "1f", 0.5, 0, 0.5], ["Bi", "2i", 0.2978, 0.4944, 0.7212], ["Mg", "1c", 0, 0.5, 0], ["O", "2i", 0.0048, 0.6644, 0.7684], ["O", "2i", 0.0466, 0.8475, 0.2528], ["O", "2i", 0.3984, 0.6381, 0.1327], ["O", "2i", 0.4153, 0.1889, 0.2351]], "relaxed_in": "r²SCAN", "starting_structure": "a calculated one from the Materials Project"}, "ground_state": {"method": "r²SCAN", "program": "our DFT code", "energy_above_hull_meV_per_atom": 89, "magnetic_order": "none"}, "notes_on_the_results": {"notes": ["No conductivity was calculated, since the Boltzmann equation needs every phonon to be real.", "There are imaginary modes at 2 of the 8 wavevectors that were calculated. The lowest calculated mode is 28i cm⁻¹ at q = (0, 1/2, 1/2). It has 80% of its kinetic energy on Bi and 19% on O, and moves the atoms mostly along c. O moves furthest. So the crystal would distort at 0 K, unless zero-point motion prevents it. Heat can make such a structure stable, which harmonic phonons can't show.", "The remaining notes are on the crystal's structure and ground state.", "Learned potentials relaxed some other structures of this formula and put them higher, and DFT didn't calculate them, so one may still be lower.", "At its size, the gap in r²SCAN is typically 20 to 40% too narrow, by our tests, and can be under half the real one."]}, "run_times": {"this_property": ["Our DFT code, r²SCAN single point, 199 runs: from 11 s (13 atoms, 192 k-points) to 1.7 min (26 atoms, 96 k-points) on 16 vCPUs, summing to 96 min.", "Our DFT code, r²SCAN DFPT permittivity and Born charges with their ground state (13 atoms, 5×5×5 k-mesh, further k-points of its own for the field's response): 54 s on 16 vCPUs (AMD EPYC).", "phonopy, phonon spectrum and thermal properties from given force constants (13 atoms): 21 s on 4 vCPUs (Intel Xeon).", "phonopy, phonon density of states from given force constants (13 atoms): 9 s on 4 vCPUs (Intel Xeon).", "Together these used 26 vCPU-hours."]}}